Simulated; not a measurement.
{"material": "AlN with Zn on 16.7% of the cation sites and Hf on 16.7% of the cation sites, as a (0001) film at +1% biaxial strain", "series": ["AlN with 8 X on cation sites and 8 Hf on cation sites, in a cell of 48 formula units, as a film at +1% strain: the element X changes", "AlN with 8 Zn on cation sites and 8 X on cation sites, in a cell of 48 formula units, as a film at +1% strain: the element X changes", "AlN with n Zn on cation sites and n Hf on cation sites, in a cell of 48 formula units, as a film at +1% strain: the number n changes", "AlN with 8 Zn on cation sites and 8 Hf on cation sites, in a cell of 48 formula units, as a film: the strain changes"], "method": "Plane-wave PAW DFT in our DFT code, with static nuclei, in a neutral periodic cell of 48 formula units, Al32Zn8Hf8N48. Structures were searched with the learned potential PET-MAD, which also proposed the steps, and relaxed on r²SCAN+rVV10's forces at the k-point (¼, ¼, ¼). Values in r²SCAN, PBEsol and LDA are each relaxed again in that functional, on its own lattice, and HSE06's are single points on the r²SCAN+rVV10 structures. Energies, gaps and charges are taken on four k-points that include Γ, after a search for lower electronic states, which also tries spin in the main method, and in the others if the gap is narrow. A gap is between the last filled and the first empty level there, a defect's included. The smooth cutoff is centred at 570 eV, or 510 eV in HSE06. The film is a bulk cell with no surfaces, whose plane is held at this strain from the same composition's stress-free wurtzite phase (positive is tensile). Its height is free. The cations are in one fixed quasi-random arrangement. Coordinations are Hoppe's effective ones, with their weighted bond lengths. The dopants' and vacancies' sites aren't searched again in the reversed state, so it can differ in energy. Uniform reversal is a climbing elastic band on which the columns of atoms along c are held in step. The atoms are otherwise free. A barrier is its top over the starting state. That top wasn't tested for a second unstable direction, so a lower way may lie beside it. The polarisation is half the charge that a reversal moves along c, by Berry phases. Those phases, and the images' and the reversed state's energies, are at (¼, ¼, ¼). The steepest slope is the field along c at which the band's own path would run downhill throughout. Nothing is relaxed in a field, so it only estimates the intrinsic coercive field. Real films switch by nuclei and moving walls, at lower fields. The free path holds no atoms, and its barrier depends on the cell's size. It was searched with PET-MAD, on which its way between the saddles rests. The other methods have only the saddle that is highest in the main one.", "known_errors": ["The checks against measurements give mean differences, for r²SCAN+rVV10 unless another method is named. Our marks were set beforehand. A value's is in brackets, and changes between compositions or stresses have to be within 50% of their size, with 80% going the right way.", "The polarisation, against the remanent one of AlScN, AlBN, AlYN, AlGdN, GaScN and ZnMgO films: 7% off on 15 values (mark 10%); the changes are 37% off; 6 of 6 go the right way. This met our marks.", "The steepest slope of a uniform reversal's energy against its polarisation, in stress-free cells, against alloy films' coercive fields: 4.0 times as large on 9 values (mark 50%). This missed our marks. In clamped AlScN it's 6 times. Films switch by nuclei and moving walls.", "That slope's relative changes, against those of coercive fields: the changes are 39% off; 12 of 14 go the right way. This met our marks.", "Barriers have no measured values. Other dopants weren't checked, nor the effects of vacancies.", "VASP's r²SCAN+rVV10 differs by 1% on 6 barriers (of 228 meV per formula unit on average).", "In undoped crystals, on 24 barriers (of 409 meV per formula unit on average), the differences from the RPA are 3% for r²SCAN+rVV10, 4% for r²SCAN, 8% for PBEsol, 4% for LDA and 2% for HSE06.", "The free path is searched twice, the second time harder, and the lower sound one is kept. ", "Our DFT code warns that the Berry phases' mesh is coarse, but 2×2×4 k-points changed 7 polarisations by 0.2% at most.", "Another quasi-random arrangement of the dopants changed 12 uniform barriers by 4% on average, and 19 meV per formula unit at most."], "starting_state": {"r²SCAN+rVV10": {"a_A": 3.246, "c_A": 5.006, "c_over_a": 1.542, "mean_u": 0.3912, "least_and_most_buckling_of_a_column_A": [0.32, 0.65], "volume_per_cation_site_A3": 22.83, "by_element": {"Al": {"coordination": 3.9, "bond_A": 1.906, "bader_charge_e": 2.5}, "Zn": {"coordination": 3.9, "bond_A": 2.045, "bader_charge_e": 1.09}, "Hf": {"coordination": 4.0, "bond_A": 2.051, "bader_charge_e": 2.34}, "N": {"coordination": 3.8, "bond_A": 1.943, "bader_charge_e": -2.23}}, "mean_stress_in_the_plane_GPa": 3.3}, "gap_eV": {"r²SCAN+rVV10": 2.46, "HSE06": 3.28}}, "uniform_reversal": {"by the layered hexagonal structure": {"motion": "Each buckled layer flattens, and buckles the other way.", "barrier_meV_per_formula_unit": {"r²SCAN+rVV10": 255.6, "r²SCAN": 262.4, "PBEsol": 224.6, "LDA": 227.7, "HSE06": 261.7}, "polarisation_uC_per_cm2": {"r²SCAN+rVV10": 114.8, "r²SCAN": 115.0, "PBEsol": 113.6, "LDA": 114.9}, "steepest_slope_as_a_field_there_and_back_MV_per_cm": {"r²SCAN+rVV10": [23.6, 23.3], "r²SCAN": [23.9, 23.5], "PBEsol": [20.9, 20.7], "LDA": [21.6, 21.4]}, "reversed_state's_energy_meV_per_formula_unit": {"r²SCAN+rVV10": -7.9, "r²SCAN": -7.6, "PBEsol": -7.7, "LDA": -8.1}, "r²SCAN+rVV10": {"anions'_mean_travel_against_the_cations_A": 1.089, "effective_charge_of_an_anion_over_that_travel_e": -3.0, "images": {"charge_switched_uC_per_cm2": [0.0, 8.0, 19.6, 36.4, 59.6, 85.8, 113.0, 141.9, 169.2, 192.6, 209.7, 221.4, 229.5], "energy_meV_per_formula_unit": [0.0, 12.4, 48.3, 104.7, 175.9, 233.8, 255.5, 231.2, 168.9, 97.0, 40.4, 4.7, -7.9], "largest_force_left_eV_per_A": 0.06}}, "top": {"r²SCAN+rVV10": {"a_A": 3.246, "c_A": 4.552, "c_over_a": 1.402, "mean_u": 0.4987, "least_and_most_buckling_of_a_column_A": [-0.02, 0.02], "volume_per_cation_site_A3": 20.76, "by_element": {"Al": {"coordination": 3.6, "bond_A": 1.862, "bader_charge_e": 2.52}, "Zn": {"coordination": 3.5, "bond_A": 1.967, "bader_charge_e": 1.12}, "Hf": {"coordination": 4.3, "bond_A": 2.04, "bader_charge_e": 2.33}, "N": {"coordination": 3.6, "bond_A": 1.901, "bader_charge_e": -2.25}}, "mean_stress_in_the_plane_GPa": -19.2}, "gap_eV": {"r²SCAN+rVV10": 1.2, "HSE06": 2.05}}}}, "lowest_free_path_found": {"search": "PET-MAD relaxed 10 paths, towards 1 reversed state. The one that was kept, by its r²SCAN+rVV10 top, began as the route by the layered hexagonal structure, taken by single columns. It has 18 high summits in PET-MAD, of which r²SCAN+rVV10 refined 2.", "barrier_meV_per_formula_unit": {"r²SCAN+rVV10": 70.5, "r²SCAN": 69.0, "PBEsol": 65.9, "LDA": 67.3, "HSE06": 69.0}, "r²SCAN+rVV10": {"barrier_eV_per_cell": 3.38, "barrier_over_the_lowest_uniform_one": 0.28, "columns_at_the_top": {"under a fifth of the way": 11, "on their way": 1, "over four fifths of the way": 12}}, "top": {"r²SCAN+rVV10": {"a_A": 3.246, "c_A": 5.0, "c_over_a": 1.541, "mean_u": 0.4978, "least_and_most_buckling_of_a_column_A": [-0.61, 0.61], "volume_per_cation_site_A3": 22.81, "by_element": {"Al": {"coordination": 3.9, "bond_A": 1.897, "bader_charge_e": 2.5}, "Zn": {"coordination": 3.9, "bond_A": 2.031, "bader_charge_e": 1.09}, "Hf": {"coordination": 4.0, "bond_A": 2.056, "bader_charge_e": 2.35}, "N": {"coordination": 3.8, "bond_A": 1.936, "bader_charge_e": -2.24}}, "mean_stress_in_the_plane_GPa": 0.9}, "gap_eV": {"r²SCAN+rVV10": 2.25, "HSE06": 3.02}}}, "changes": {"from": "AlN with Zn on 16.7% of the cation sites and Hf on 16.7% of the cation sites, as a (0001) film at 0% biaxial strain", "the barrier to uniform reversal by the layered hexagonal structure, in meV per formula unit": {"r²SCAN+rVV10": -61.3, "r²SCAN": -59.8, "PBEsol": -59.6, "LDA": -62.3, "HSE06": -60.3, "methods_agree_on_the_sign": "yes"}, "the barrier on the lowest free path found, in meV per formula unit": {"r²SCAN+rVV10": -4.0, "r²SCAN": -2.4, "PBEsol": -6.3, "LDA": -7.6, "HSE06": -1.1, "methods_agree_on_the_sign": "too close to tell"}, "the polarisation that reverses by the layered hexagonal structure, in μC/cm²": {"r²SCAN+rVV10": -5.7, "r²SCAN": -5.6, "PBEsol": -6.0, "LDA": -6.3, "methods_agree_on_the_sign": "yes"}}, "r²SCAN+rVV10_structure_at_the_top_by_the_layered_hexagonal_structure": {"cell_A": [[9.737, 0.0, 0.0], [0.0, 11.244, 0.0], [0.0, 0.0, 9.103]], "fractional_positions": {"Al": "0.9937 0.0123 0.9734; 0.1627 0.2460 0.9748; 0.9974 0.1642 0.2286; 0.9882 0.0055 0.4734; 0.1607 0.2462 0.4730; 0.9986 0.1674 0.7183; 0.1631 0.4102 0.7207; 0.0003 0.6770 0.2265; 0.1663 0.9329 0.2267; 0.9961 0.5000 0.4773; 0.9924 0.6688 0.7195; 0.1626 0.9334 0.7194; 0.3300 0.1669 0.2311; 0.5015 0.4034 0.2241; 0.5037 0.2432 0.4823; 0.3390 0.4956 0.9634; 0.5057 0.7482 0.9434; 0.4975 0.9255 0.2260; 0.5117 0.7534 0.4995; 0.5011 0.9200 0.7211; 0.8308 0.2434 0.9573; 0.6638 0.1568 0.2302; 0.6687 0.9946 0.4752; 0.8290 0.2442 0.4892; 0.6685 0.1573 0.7163; 0.8351 0.4127 0.7175; 0.6639 0.4981 0.9485; 0.8335 0.9247 0.2099; 0.6696 0.5001 0.4971; 0.8312 0.7576 0.4808; 0.6760 0.6685 0.7257; 0.8323 0.9204 0.7380", "Zn": "0.1650 0.4103 0.2269; 0.3374 0.0016 0.9697; 0.3407 0.0094 0.4780; 0.3259 0.1609 0.7176; 0.5043 0.4114 0.7233; 0.3354 0.6669 0.7208; 0.6601 0.9928 0.9735; 0.8274 0.7582 0.9662", "Hf": "0.0028 0.4973 0.9721; 0.1714 0.7637 0.9599; 0.1672 0.7601 0.4828; 0.4977 0.2448 0.9587; 0.3403 0.6654 0.2178; 0.3379 0.4884 0.4854; 0.8302 0.4076 0.2325; 0.6739 0.6702 0.2163", "N": "0.9979 0.0042 0.2220; 0.1570 0.2430 0.2262; 0.9934 0.1682 0.4771; 0.1495 0.4122 0.4897; 0.9947 0.0052 0.7233; 0.1562 0.2503 0.7202; 0.9957 0.1744 0.9685; 0.1797 0.4109 0.9555; 0.9996 0.5142 0.2200; 0.1613 0.7622 0.2218; 0.9920 0.6623 0.4767; 0.1533 0.9316 0.4716; 0.9960 0.5020 0.7280; 0.1564 0.7593 0.7201; 0.9986 0.6724 0.9685; 0.1536 0.9337 0.9728; 0.3334 0.0015 0.2291; 0.5052 0.2424 0.2195; 0.3326 0.1864 0.4524; 0.5201 0.4069 0.4609; 0.3331 0.9901 0.7173; 0.5068 0.2408 0.7215; 0.3200 0.1693 0.9956; 0.5030 0.4244 0.9840; 0.3409 0.4879 0.2263; 0.5061 0.7634 0.2215; 0.3492 0.6697 0.4608; 0.5079 0.9104 0.4780; 0.3277 0.4948 0.7172; 0.5122 0.7490 0.7204; 0.3460 0.6595 0.9815; 0.4966 0.9037 0.9672; 0.6662 0.9965 0.2408; 0.8289 0.2334 0.2265; 0.6677 0.1628 0.4768; 0.8338 0.4141 0.4750; 0.6689 0.9964 0.7065; 0.8307 0.2500 0.7180; 0.6769 0.1615 0.9680; 0.8215 0.4078 0.9728; 0.6566 0.4930 0.2231; 0.8465 0.7622 0.2401; 0.6703 0.6631 0.4717; 0.8351 0.9180 0.4730; 0.6789 0.5038 0.7209; 0.8342 0.7540 0.7070; 0.6640 0.6595 0.9699; 0.8402 0.9239 0.9730"}}, "run_times": ["one route's r²SCAN+rVV10 relaxations and elastic bands in our DFT code, with starts and steps from PET-MAD (96 atoms): 677 s on 8 vCPUs (AMD EPYC 9755).", "a search for paths with PET-MAD, and its r²SCAN+rVV10 saddles in our DFT code, 2 runs (96 atoms): 2,404 to 5,656 s each on 16 vCPUs (Intel Xeon 6975P-C).", "r²SCAN+rVV10 single points in our DFT code, with a search for lower electronic states and Bader charges (96 atoms): 626 s on 8 vCPUs (AMD EPYC 9755).", "the phases, bands and saddle relaxed again in r²SCAN, in our DFT code, with steps from PET-MAD (96 atoms): 431 s on 8 vCPUs (AMD EPYC 9755).", "r²SCAN single points in our DFT code, with a search for lower electronic states (96 atoms): 220 s on 8 vCPUs (AMD EPYC 9755).", "the phases, bands and saddle relaxed again in PBEsol, in our DFT code, with steps from PET-MAD (96 atoms): 347 s on 8 vCPUs (AMD EPYC 9755).", "PBEsol single points in our DFT code, with a search for lower electronic states (96 atoms): 58 s on 8 vCPUs (AMD EPYC 9755).", "the phases, bands and saddle relaxed again in LDA, in our DFT code, with steps from PET-MAD (96 atoms): 335 s on 8 vCPUs (AMD EPYC 9755).", "LDA single points in our DFT code, with a search for lower electronic states (96 atoms): 49 s on 8 vCPUs (AMD EPYC 9755).", "HSE06 single points in our DFT code, with a search for lower electronic states (96 atoms): 60 s on one H100.", "r²SCAN+rVV10 single points in our DFT code, with a search for lower electronic states and Berry phases (96 atoms): 699 s on 8 vCPUs (AMD EPYC 9755).", "r²SCAN single points in our DFT code, with a search for lower electronic states and Berry phases (96 atoms): 535 s on 8 vCPUs (AMD EPYC 9755).", "PBEsol single points in our DFT code, with a search for lower electronic states and Berry phases (96 atoms): 129 s on 8 vCPUs (AMD EPYC 9755).", "LDA single points in our DFT code, with a search for lower electronic states and Berry phases (96 atoms): 100 s on 8 vCPUs (AMD EPYC 9755)."]}